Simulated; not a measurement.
{"series": "Capture at the (+2/+1) level of defects on a site of Zn in zinc-blende ZnTe", "what_changes": "the atom that is put in", "about": "These values are gathered from the members' own records, and the series may have further members that aren't given here. A pair of members is compared in the methods that have both. The methods disagree on it if two put it in opposite orders, each by more than any stated margin, and it's otherwise too close to tell if one is within that margin. Signs are counted likewise. A percentage is null where the mean size is within the margin. Agreement between methods doesn't show that they're right.", "quantities": [{"quantity": "the level above the valence band, in eV", "methods_and_checks": ["DFT, in supercells of 120 to 224 sites, with the screened hybrid HSE06, r²SCAN with 1/ε∞ of exact exchange (DD-r²SCAN), the middle-range hybrid HISS and plain r²SCAN. Each has its own band edges and its own curves, along the line between the two charges' minima. A small v is a vacancy. HSE06's levels passed their lab check, missing 55 measured ones, mostly in Si, Ge and GaN, by 0.13 eV on average (10% of the gap), while HISS's and r²SCAN's failed it. HSE06's differences within a host missed by 0.14 eV, nearly their own mean size, its only three in oxides were about 0.4 eV too shallow, and no gate oxide or silicon nitride was checked."], "members": [{"member": "Ge_Zn", "HSE06": 0.54, "DD-r²SCAN": 0.57, "HISS": 0.72}, {"member": "Sn_Zn", "HSE06": 0.73, "DD-r²SCAN": 0.77, "HISS": 0.94, "r²SCAN": 0.4}, {"member": "Sb_Zn", "note": "It's outside the gap in r²SCAN.", "HSE06": 0.11, "DD-r²SCAN": 0.19, "HISS": 0.28, "r²SCAN": -0.14}]}, {"quantity": "the mean of the two charges' relaxation energies, in eV", "methods_and_checks": ["DFT, in supercells of 120 to 224 sites, with the screened hybrid HSE06, r²SCAN with 1/ε∞ of exact exchange (DD-r²SCAN), the middle-range hybrid HISS and plain r²SCAN. Each has its own band edges and its own curves, along the line between the two charges' minima. A small v is a vacancy. These missed their lab check: 20 in HSE06, mostly in GaN, were too large by 0.17 eV on average (53% of their mean), as an offset and not a factor, though changes within a host were good to 28%."], "members": [{"member": "Ge_Zn", "HSE06": 0.32, "DD-r²SCAN": 0.33, "HISS": 0.36, "r²SCAN": 0.27}, {"member": "Sn_Zn", "HSE06": 0.33, "DD-r²SCAN": 0.34, "HISS": 0.37, "r²SCAN": 0.29}, {"member": "Sb_Zn", "DD-r²SCAN": 0.19, "r²SCAN": 0.16}]}, {"quantity": "the classical barrier to capturing an electron, in eV, where the level is in the gap and the curves give one under 2.5", "methods_and_checks": ["DFT, in supercells of 120 to 224 sites, with the screened hybrid HSE06, r²SCAN with 1/ε∞ of exact exchange (DD-r²SCAN), the middle-range hybrid HISS and plain r²SCAN. Each has its own band edges and its own curves, along the line between the two charges' minima. A small v is a vacancy. These missed their lab check: half of 16 in HSE06 were 0.12 to 2.3 eV where the measured activation energy is under 0.09, so a high one doesn't show that the real capture is slow."], "members": [{"member": "Ge_Zn", "note": "DD-r²SCAN's, HISS's and r²SCAN's rest on an extended curve."}, {"member": "Sn_Zn", "note": "HSE06's, DD-r²SCAN's, HISS's and r²SCAN's rest on an extended curve."}, {"member": "Sb_Zn", "note": "HSE06's is over 2.5."}]}, {"quantity": "the classical barrier to capturing a hole, in eV, where the level is in the gap and the curves give one under 2.5", "methods_and_checks": ["DFT, in supercells of 120 to 224 sites, with the screened hybrid HSE06, r²SCAN with 1/ε∞ of exact exchange (DD-r²SCAN), the middle-range hybrid HISS and plain r²SCAN. Each has its own band edges and its own curves, along the line between the two charges' minima. A small v is a vacancy. These missed their lab check: half of 16 in HSE06 were 0.12 to 2.3 eV where the measured activation energy is under 0.09, so a high one doesn't show that the real capture is slow."], "members": [{"member": "Ge_Zn", "HSE06": 0.05, "DD-r²SCAN": 0.07, "r²SCAN": 0.0}, {"member": "Sn_Zn", "r²SCAN": 0.02}, {"member": "Sb_Zn", "HSE06": 0.01, "DD-r²SCAN": 0.0, "HISS": 0.01}]}]}